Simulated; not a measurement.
{"formula": "ScIr", "space_group": "Pm-3m", "property": "surface energy and work function", "of": {"face": "(1 1 0)", "termination": "ScIr, with ScIr at 2.27 Å beneath it as cut"}, "method": {"name": "r²SCAN on a slab", "program": "dft", "known_error": "In our r²SCAN tests, work functions were 0.2 eV too low on average and up to 0.7 (37 faces of 16 crystals), and five elements' mean surface energies within 21% of measurement; compounds' are untested."}, "notes": ["The surface stress is rough: in our test on one face of a metal, it went from 0.8 to 1.9 N/m with the mesh and the thickness.", "The cut breaks 27.4 Sc–Ir (2.78 Å), 13.7 Ir–Ir (3.21 Å) and 13.7 Sc–Sc (3.21 Å) bonds per nm², for the two new faces together.", "The slab is bare and stoichiometric. A learned potential (PET-OMat) chose its cut and starting positions, from which r²SCAN relaxed it. A reconstruction may have been missed, and no other thickness was tried.", "The values leave out spin–orbit coupling."], "values": {"surface_energy_J_per_m2": 2.09, "work_function_eV": 4.18, "tensile_surface_stress_averaged_over_directions_N_per_m": 3.0, "outer_atoms_move_out_from_slab_middle_A": {"Sc": 0.08, "Ir": -0.15}}, "structure": {"cell": {"a": 3.212}, "sites": [["Sc", "1a", 0, 0, 0], ["Ir", "1b", 0.5, 0.5, 0.5]], "relaxed_in": "r²SCAN", "starting_structure": "a measured one from the Crystallography Open Database", "slab": {"atoms": 14, "thickness_A": 15.9, "surface_cell": {"a": 3.21, "b": 4.54, "gamma": 90.0}}}, "ground_state": {"method": "r²SCAN", "program": "dft", "energy_above_hull_meV_per_atom": 0, "magnetic_order": "none"}, "run_times": {"this_property": ["The learned potential PET-OMat, first guess at the structure, which DFT may not use (2 atoms): 15 s on 4 vCPUs (AMD EPYC).", "The learned potential PET-OMat, screening and relaxations of candidate slabs, 3 runs (at most 112 atoms): from 20 s (1 face) to 50 s (7 faces) on 16 vCPUs, summing to 91 s.", "r²SCAN relaxation in a fixed cell (14 atoms, 96 k-points, cell with vacuum, 5 steps): 60 s on 4 vCPUs (Intel Xeon Platinum 8488C).", "r²SCAN relaxation in a fixed cell, 5 runs (cell with vacuum): from 13 s (10 atoms, 144 k-points, 4 steps) to 49 s (32 atoms, 40 k-points, 5 steps) on 16 vCPUs (AMD EPYC), summing to 1.9 min.", "r²SCAN single point, 4 runs (cell with vacuum): from 16 s (14 atoms, 204 k-points) to 50 s (32 atoms, 84 k-points) on 16 vCPUs (AMD EPYC), summing to 1.7 min.", "r²SCAN single point, 7 runs: from 10 s (2 atoms, 6,069 k-points) to 49 s (16 atoms, 144 k-points, cell with vacuum) on 4 vCPUs, summing to 2.7 min.", "Together these used 98 vCPU-minutes.", "These runs were for 6 cuts of its faces together."]}}